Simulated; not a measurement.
{"formula": "Ba2SrBiO6", "space_group": "P2_1/c", "property": "electric field gradients and quadrupole couplings", "method": {"name": "r²SCAN", "program": "dft", "known_error": "In our tests on 74 crystals, none a known magnet or with a U, 83 quadrupole couplings lay typically 10% from the measured ones, but small ones can be far off, and in four salts with nearly degenerate d orbitals Fe's Mössbauer splittings were mostly 1.6 to 3 times too large."}, "notes": ["The gradients are for atoms at rest. Vzz is the tensor's principal value of largest size. A coupling is the size of eQVzz/h, for the isotope's tabulated quadrupole moment Q (Stone, IAEA, INDC(NDS)-0833, 2021, and for Bi arXiv:2503.19488). A site's number counts its element's sites in the structure's order. The gradients are calculated with harder PAW data than usual, which can change the gradients at elements other than Bi by about a tenth.", "Spin–orbit coupling is left out, which can move the gradients at and beside Bi. In our tests it moved some heavy elements' by next to nothing, and Bi's in Bi₂Se₃ by over half.", "The gradients are those of the magnetic state, whose order, uneven filling of the orbitals or slight distortion can give a site a gradient or an asymmetry that the structure's symmetry forbids. Where it makes a site's atoms differ, the largest is given. An NQR line leaves out the hyperfine field of that order, which would split it.", "The remaining notes are on the crystal's structure and ground state.", "r²SCAN can give a metal moments that are too large, or that the real one lacks, and can choose the wrong order."], "caution": "Some of these results are doubtful; see the notes after them.", "values": {"sites": {"Ba": {"Vzz_1e21_V_per_m2": -6.16, "asymmetry": 0.08, "isotope": "137Ba", "quadrupole_coupling_size_MHz": 35.2, "highest_NQR_line_MHz": 17.6}, "Sr": {"Vzz_1e21_V_per_m2": 1.89, "asymmetry": 0.74, "isotope": "87Sr", "quadrupole_coupling_size_MHz": 13.9, "highest_NQR_line_MHz": 2.22}, "Bi": {"Vzz_1e21_V_per_m2": -5.65, "asymmetry": 0.6, "Vzz_axis": "at 14° to its shortest bond (to O)", "isotope": "209Bi", "quadrupole_coupling_size_MHz": 57.6, "highest_NQR_line_MHz": 9.32}, "O1": {"Vzz_1e21_V_per_m2": -5.84, "asymmetry": 0.99, "isotope": "17O", "quadrupole_coupling_size_MHz": 3.62, "highest_NQR_line_MHz": 0.959}, "O2": {"Vzz_1e21_V_per_m2": 7.47, "asymmetry": 0.23, "isotope": "17O", "quadrupole_coupling_size_MHz": 4.63, "highest_NQR_line_MHz": 1.37}, "O3": {"Vzz_1e21_V_per_m2": -5.73, "asymmetry": 0.83, "isotope": "17O", "quadrupole_coupling_size_MHz": 3.55, "highest_NQR_line_MHz": 0.966}}}, "structure": {"cell": {"a": 6.223, "b": 6.305, "c": 10.778, "beta": 125.1}, "sites": [["Ba", "4e", 0.2602, 0.0357, 0.7491], ["Sr", "2a", 0, 0, 0], ["Bi", "2d", 0.5, 0, 0.5], ["O", "4e", 0.1857, 0.0297, 0.2703], ["O", "4e", 0.2756, 0.6972, 0.0408], ["O", "4e", 0.356, 0.2351, 0.05]], "relaxed_in": "r²SCAN", "starting_structure": "a calculated one from the Alexandria database"}, "ground_state": {"method": "r²SCAN", "program": "dft", "energy_above_hull_meV_per_atom": 62, "magnetic_order": "ferromagnetic", "kind_of_order_is_decided_in_this_method": false}, "notes_on_the_results": {"notes": ["By Löwdin's projections, Bi's p orbital along the axis of Vzz holds 0.57 electrons, and the two across it 0.57 each on average. These counts move charge from anions to cations, so they compare only between sites with like neighbours, and to about 0.03 electron. In our tests an imbalance of under 0.2 electron followed the gradient poorly.", "At Ba, Sr, O1, O2 and O3, a coarser mesh of k-points may change the gradient by up to a quarter, or by 0.04 × 10²¹ V/m² where it is small.", "Where the asymmetry is near 1, Vzz's sign and axis say little.", "The remaining notes are on the crystal's structure and ground state.", "The magnetic order is undecided, since the lowest states are too close to rank with confidence.", "The crystal's carriers and moments are those of holes in its anions' p bands. A functional without exact exchange spreads such holes too far, and so can a hybrid on the same symmetric structure. A real crystal would probably trap them, on single anions or in bonds between two, and not be a magnetic metal."]}, "run_times": {"this_property": ["r²SCAN single point with electric field gradients, 2 runs (20 atoms, spin-polarised, 800 eV cutoff): 2.0 min (240 k-points) and 4.1 min (500 k-points) on 16 vCPUs (AMD EPYC).", "r²SCAN single point (20 atoms, 240 k-points, spin-polarised): 77 s on 16 vCPUs (AMD EPYC).", "Together these used 2.0 vCPU-hours."]}}